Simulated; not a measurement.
{"formula": "LiTlNd2Mo4O16", "space_group": "C2/c", "property": "point defect", "of": {"defect": "interstitial H"}, "method": {"name": "r²SCAN supercell at one k-point, searched from several starting structures in PBEsol, corrected for its size, and set against HSE06's band edges", "program": "VASP 6.6.1, with our DFT code for the band edges and the permittivity, our DFT code for the search for higher spins, and pydefect 0.10.1 for the correction"}, "notes": ["Charges from +1 to −1 were calculated, in a supercell of 144 atoms whose images lie 10.3 Å apart. There, at one mean-value k-point, away from Γ, VASP relaxed twelve defect structures with PBEsol, and then, with r²SCAN, the best at each charge that the defect held. A relaxation stops, often at its first step in the second functional, once it is predicted to gain under 4 meV more in the first or 8 meV in the second, and that gain is counted. One that runs out of steps may have up to 50 meV left. The size correction (after Kumagai and Oba) uses a static permittivity of 11.8 to 16.1 by axis.", "The remaining notes are on the crystal's structure and ground state.", "Nd is calculated as trivalent, with its 4f electrons held in the core, so their moment and levels are left out. Its PAW file is pslibrary's, regenerated with an added f projector that was set by agreement with VASP.", "The gap in r²SCAN is usually too narrow, but the 4f levels that are left out, above all Pr's and Tb's, can really lie inside a wide gap, and make the real one narrower still.", "The ground state's values with spin–orbit coupling are our DFT code's without it, plus the changes that VASP finds in r²SCAN, since our DFT code can't add it with our PAW files that hold 4f electrons in the core."], "caution": "Some of these results are doubtful; see the notes after them.", "structure": {"cell": {"a": 5.331, "b": 12.956, "c": 19.656, "beta": 93.43}, "sites": [["Li", "4e", 0, 0.1848, 0.25], ["Tl", "4e", 0, 0.4649, 0.25], ["Nd", "8f", -0.0001, 0.3536, 0.0337], ["Mo", "8f", 0.0127, 0.2474, 0.6495], ["Mo", "8f", 0.0168, 0.0621, 0.0929], ["O", "8f", 0.1024, 0.0936, 0.3298], ["O", "8f", 0.1263, 0.3635, 0.8296], ["O", "8f", 0.1509, 0.1658, 0.0431], ["O", "8f", 0.1704, 0.2611, 0.5694], ["O", "8f", 0.2222, 0.044, 0.6022], ["O", "8f", 0.231, 0.2119, 0.715], ["O", "8f", 0.235, 0.1561, 0.8651], ["O", "8f", 0.2452, 0.4802, 0.5401]], "relaxed_in": "r²SCAN", "starting_structure": "a calculated one from the Materials Project"}, "values": {"host_band_gap_eV": 3.81, "stable_charges": [1, 0, -1], "transition_levels": [{"charges": "+1/0", "above_valence_band_eV": 2.54, "below_conduction_band_eV": 1.27}, {"charges": "0/-1", "above_valence_band_eV": 3.41, "below_conduction_band_eV": 0.4}], "formation_energy_with_fermi_level_at_valence_band_top_eV": {"+1": -1.4, "0": 1.15, "-1": 4.56}, "formation_energy_with_fermi_level_in_mid_gap_eV": 0.51, "growth_for_these_energies": {"favours_the_defect": "most", "chemical_potentials_from_elements_at_0_K_eV": {"H": -0.71}, "in_equilibrium_with": ["H₂ gas at 1000 K and 1 bar"]}, "unpaired_electrons": {"+1": 0, "0": 1, "-1": 2}, "capture_of_a_carrier": {"charge_before": 0, "captures": "hole", "zero_phonon_line_eV": 2.54, "relaxation_energy_eV": 1.04, "mean_phonon_energy_meV": 74, "huang_rhys_factor": null, "classical_barrier_to_nonradiative_capture_eV": 0.54, "emission_peak_if_radiative_eV": 1.5, "emission_width_at_300_K_eV": 0.69}}, "ground_state": {"method": "r²SCAN", "program": "our DFT code", "energy_above_hull_meV_per_atom": 0, "magnetic_order_without_4f_moments": "none"}, "notes_on_the_results": {"notes": ["Aligned by the mean electrostatic potential, HSE06's valence-band top lies 0.39 eV below r²SCAN's, and its conduction-band bottom 0.38 eV above r²SCAN's, whose gap is 3.05 eV with the supercell's settings. These values leave out spin–orbit coupling, which hardly changes the ground state's gap. The 4f electrons of Nd are held in the core, so any band edge, level or trapping that they would bring is left out. Unless it is said below, a deep level stays put while those edges move, so its depth changes by that edge's shift.", "At a charge of +1, it has 1 O at 1.00 Å. At a charge of 0, with one unpaired electron and 82% of the atoms' spin on one Mo, it has 1 O at 0.98 Å. At a charge of −1, with two unpaired electrons and 77% of the atoms' spin on one Mo, it has 1 O at 0.98 Å.", "Where a closed shell's last filled and first empty orbitals lay close in energy and were at least partly localised, our DFT code relaxed it in r²SCAN both without spin and as a triplet. For the charge of −1, where they lay 0.04 eV apart, the triplet was then relaxed in VASP too, and there it lies 0.32 eV lower than the closed shell, and so takes its place. No state with opposed spins and no net moment was sought.", "At a charge of 0 the defect can capture a hole from the valence-band top, which frees 2.54 eV. The atoms then move, by 4.8 amu^½ Å in mass-weighted distance, and give 1.04 eV to phonons, so the emission peaks at 1.50 eV. Of that relaxation, 0.19 eV is the correction for the cell's size, mostly for the ions' polarisation beyond it. The motion and its forces are only those within the cell. By the forces that set off that motion, the phonons' mean energy is 74 meV, and so the Huang–Rhys factor is 14. That makes the band 0.65 eV wide at half its height in the cold, and 0.69 eV at 300 K. The two states' parabolas cross 0.54 eV up, which is the classical barrier to capture without light. Any error in HSE06's gap passes into these energies. Stiff modes rule the phonons' mean energy, and far softer ones the atoms' motion, so that Huang–Rhys factor can't be trusted. The hole is taken from its band's edge, though by this method it first traps itself in this crystal, by 0.63 eV, which would lower the zero-phonon line by as much. In our tests in GaN, this method's emission peaks were 0.15 to 0.9 eV too low.", "In r²SCAN the lowest state at a charge of −1 came from the proton's own structure, and lies 0.59 eV below the best from the other starting structures. From +1 to that state the H stays bonded to O, and the highest filled orbital then has its largest share, 62%, on one Mo.", "H is bonded at −1 as it is at +1, so it isn't a hydride there, and the two electrons are on the host.", "H₂ is taken as no richer than at 1000 K and 1 bar, and all else is at 0 K. Steam and hydrogen's other gaseous compounds are counted only as solids at 0 K, so in a crystal that hydrogen reduces easily the true formation energy is higher. With the Fermi level less than 1.40 eV above the valence-band top its energy is below zero, so it would form until it had pushed the Fermi level back.", "By this method, the last electron at a charge of −1 is bound hardly more deeply, if at all, than one that traps itself in the perfect crystal, which gains 0.88 eV with its self-interaction avoided. So it may belong or pass to the host, and that charge may not be stable. Each charge's spin was chosen at a k-point that splits degenerate levels, and in PBEsol unless another came close there or a triplet was run as above, so a higher one may be the true one. Only its likeliest places were calculated, so a lower one may have been missed. Only the nearest neighbours are listed, so longer bonds may be left out. In such a compound of Mo and Tl, HSE06's gap may be too wide as well as too narrow, and the levels' depths err with it. The edges' error also passes into the formation energies of charged states, and of those with a shallow or localised carrier."], "on_the_method": {"known_error": "This sort of defect wasn't checked systematically, but donors' levels deeper than 0.1 eV were 0.4 eV from measured ones on average, and anion vacancies' 0.6 eV; formation energies were 0.5 eV off for Schottky and Frenkel pairs, nearly all in halides, and a like calculation of neutral oxygen vacancies was 0.8 eV off."}}, "run_times": {"this_property": ["Our DFT code, r²SCAN single point, 2 runs (48 atoms): 14 s (20 k-points) and 26 s (75 k-points) on 16 vCPUs (Intel Xeon).", "Our DFT code, HSE06 single point with band energies (48 atoms, 12 k-points, bands at 2 k-points): 4.5 min on 32 vCPUs (Intel Xeon).", "Our DFT code, r²SCAN single point with band energies (48 atoms, 45 k-points, bands at 4 k-points): 31 s on 16 vCPUs (Intel Xeon).", "Our DFT code, r²SCAN DFPT Γ-point phonons, permittivity and Born charges with their ground state (48 atoms, 20 k-points, 72-point k-mesh for the field's response in a reduced basis): 1.8 h on 16 vCPUs (Intel Xeon).", "pydefect, finite-size charge corrections, 17 runs: 2 to 5 s each on 4 vCPUs, summing to 47 s.", "Our DFT code, r²SCAN relaxation of a supercell's atoms, to compare its spins (145 atoms, 1 k-point, 4 steps): 11 min on 4 vCPUs (Intel Xeon).", "Our DFT code, r²SCAN relaxation of a supercell's atoms, to compare its spins (145 atoms, 1 k-point, spin-polarised, 9 steps): 15 min on 16 vCPUs (Intel Xeon).", "Its runs, timed or not, include those on the perfect crystal, and any on an element, but not those behind its hull of competing phases."]}}